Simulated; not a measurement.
{"formula": "CaAg2SnS4", "space_group": "I-42m", "property": "Seebeck coefficient against doping and temperature", "of": {"carriers": "holes"}, "method": {"name": "Boltzmann equation at a constant relaxation time, on HSE06's bands with spin–orbit coupling, as our own script fitted them to its levels and r²SCAN's", "program": "The DFT code and BoltzTraP2 26.3.1", "known_error": "In our only tests with gaps over 1 eV in r²SCAN, on three oxides and TiCoSb, whose gaps reach 2.2 eV, it fell short of all 14 measured coefficients, typically by a third."}, "notes": ["BoltzTraP2 interpolated the bands from 161 k-points that symmetry leaves distinct, and misses further points near the edges by about 2 meV.", "Each mass is that of one parabolic band with as many holes and the same conductivity or Seebeck coefficient.", "The values without an axis are for grains of all orientations side by side.", "While one sign of carrier conducts, the coefficient depends on how the relaxation time changes with energy, and not on its length. The second set of values has scattering in proportion to the density of states, which in doped crystals missed measurements by more, nearly always falling short, and sometimes had the wrong sign.", "Doping only moves the Fermi level in the static crystal's bands, which is crude at 10²¹ per cm³. Phonon drag and polarons are left out, and whether the crystal can be so doped or so heated isn't calculated.", "The remaining notes are on the crystal's structure and ground state.", "r²SCAN+rVV10 puts Cu's and Ag's filled d levels too high, so such a compound's gap is typically 0.6 to 1.1 eV too narrow, and can close."], "caution": "Some of these results are doubtful; see the notes after them.", "values": {"net_doping_per_cm3": [1e+18, 1e+19, 1e+20, 1e+21], "seebeck_coefficient_microvolt_per_K": {"300 K": [607, 411, 229, 98], "600 K": [734, 536, 342, 167], "900 K": [794, 596, 399, 210]}, "seebeck_coefficient_with_scattering_by_density_of_states_microvolt_per_K": {"300 K": [510, 314, 136, 34], "600 K": [633, 435, 243, 84], "900 K": [708, 510, 314, 137]}, "seebeck_coefficient_by_axis_microvolt_per_K": {"a": {"300 K": [618, 422, 239, 104], "600 K": [746, 548, 354, 178], "900 K": [807, 608, 411, 222]}, "c": {"300 K": [589, 392, 212, 84], "600 K": [707, 509, 315, 140], "900 K": [762, 564, 367, 177]}}, "conductivity_over_relaxation_time_1e18_per_ohm_m_s": {"300 K": [0.028, 0.28, 2.7, 22], "600 K": [0.021, 0.21, 2.1, 18], "900 K": [0.016, 0.16, 1.6, 15]}, "conductivity_over_relaxation_time_by_axis_1e18_per_ohm_m_s": {"a": {"300 K": [0.026, 0.26, 2.6, 23], "600 K": [0.022, 0.22, 2.1, 19], "900 K": [0.018, 0.18, 1.8, 16]}, "c": {"300 K": [0.032, 0.32, 2.9, 20], "600 K": [0.02, 0.2, 1.9, 15], "900 K": [0.014, 0.13, 1.3, 11]}}, "fermi_level_below_the_valence_band_top_eV": {"300 K": [-0.11, -0.05, 0.02, 0.12], "600 K": [-0.3, -0.18, -0.06, 0.08], "900 K": [-0.52, -0.34, -0.16, 0.03]}, "conductivity_mass_in_electron_masses": {"300 K": [1.0, 1.0, 1.1, 1.3], "600 K": [1.3, 1.3, 1.4, 1.6], "900 K": [1.7, 1.7, 1.7, 1.9]}, "seebeck_mass_in_electron_masses": {"300 K": [2.4, 2.4, 2.6, 3.5], "600 K": [3.2, 3.2, 3.3, 3.6], "900 K": [3.4, 3.4, 3.4, 3.5]}, "highest_power_factor_over_relaxation_time_1e10_W_per_m_K2_s": {"300 K": 21, "600 K": 50, "900 K": 65}, "doping_at_that_power_factor_per_cm3": {"300 K": 8e+20, "600 K": 1e+21, "900 K": 1e+21}, "seebeck_coefficient_at_that_power_factor_microvolt_per_K": {"300 K": 109, "600 K": 167, "900 K": 210}, "gap_of_these_bands_eV": 2.1}, "structure": {"cell": {"a": 6.18, "c": 10.523}, "sites": [["Ag", "4d", 0, 0.5, 0.25], ["Ca", "2a", 0, 0, 0], ["Sn", "2b", 0, 0, 0.5], ["S", "8i", 0.2267, 0.2267, 0.3711]], "relaxed_in": "r²SCAN+rVV10", "starting_structure": "a calculated one, made by putting other elements into a structure from the Materials Project or the Crystallography Open Database and relaxing it with the learned potential PET-OMat"}, "ground_state": {"method": "r²SCAN+rVV10", "program": "dft", "energy_above_hull_meV_per_atom": 80, "magnetic_order": "none"}, "notes_on_the_results": {"notes": ["The bands are r²SCAN's, corrected by a fit to HSE06's own levels at 53 k-points. Near the edges the fit misses a point that is left out of it by about 4 meV, on average.", "The bands have a gap of 2.10 eV, against a gap of 1.41 eV in r²SCAN with spin–orbit coupling.", "Within 0.3 eV of their top, the valence bands have maxima at the zone-boundary point k = (0.5, 0.5, 0) (2 valleys), at Γ (one valley), at Γ (one valley, 0.06 eV lower) and at Γ (one valley, 0.08 eV lower). Here k is in the reciprocal axes of the conventional cell. Valleys with a barrier of under 15 meV between them count as one.", "The highest power factor is sought among the dopings of 10¹⁷ to 10²¹ per cm³ that give the coefficient the carriers' own sign, and leave the Fermi level within 0.5 eV of the gap. At 600 and 900 K it is still rising at one of those limits."]}, "run_times": {"this_property": ["r²SCAN single point, 2 runs (8 atoms): 3 s (75 k-points) and 10 s (200 k-points) on 4 vCPUs.", "r²SCAN single point with band energies, 3 runs (8 atoms, 75 k-points): from 6 s (bands at 14 k-points) to 21 s (bands at 50 k-points) on 4 vCPUs, summing to 34 s.", "r²SCAN+SOC single point with band energies, 3 runs (8 atoms, 75 k-points): from 13 s (bands at 27 k-points) to 41 s (bands at 123 k-points) on 16 vCPUs, summing to 69 s.", "r²SCAN+SOC single point with band energies, 2 runs (8 atoms, 75 k-points, bands at 5 k-points): 41 to 50 s each on 4 vCPUs (Intel Xeon).", "Gaussian-process model of a hybrid's correction to the bands, 3 runs: 2 to 3 s each on 4 vCPUs (Intel Xeon), summing to 8 s.", "HSE06+SOC single point with band energies, 2 runs (8 atoms, 16 k-points, light settings): 2.8 min (bands at 20 k-points) and 3.1 min (bands at 28 k-points) on 16 vCPUs (Intel Xeon).", "BoltzTraP2, band interpolation and Boltzmann transport (8 atoms, 12 bands, 161 irreducible k-points): 6 s on 4 vCPUs (Intel Xeon).", "BoltzTraP2, band interpolation and search for valleys (8 atoms, 12 bands, 161 irreducible k-points): 3 s on 4 vCPUs (Intel Xeon).", "Together these used 2.0 vCPU-hours."]}}